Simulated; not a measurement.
{"material": "amorphous Ti₁₅Bi₉Si₅Te₇₁ oxide", "family": "optical oxide films and glasses", "design": {"base": "Te", "second": "Ti", "second_percent": 15, "third": "Si", "third_percent": 5, "fourth": "Bi", "fourth_percent": 9}, "nominal_atomic_percent": {"Bi": 3.05, "O": 66.16, "Si": 1.69, "Te": 24.03, "Ti": 5.08}, "method": "The learned potential PET-MAD-S 1.6 cooled 6 melts of about 100 atoms (starting temperature 2800 to 3200 K) at 61 to 70 K/ps, with its pressure corrected to DFT's, to 45% of their starting temperature, and then to 300 K in a few ps. r²SCAN+rVV10 then relaxed each glass's atoms and volume at 0 K. Springs kept the hot anions from pairing. So fast a quench leaves more disorder than a real glass has, and the composition may really crystallise or unmix. VASP then calculated the cells in r²SCAN+rVV10 at one k-point, without spin. A cell counts as relaxed if no force is over 0.15 eV/Å. A learned potential proposes how the ions follow a strain or a field, and directions in which it slides are pinned. That can leave one cell's modulus a fifth too high. The moduli are Voigt's averages, an upper bound. Neighbours are counted within 1.32 times the cation's usual distance to its three nearest anions, and their means are over the cations. The mean bond length averages each kind of bond's median. The formation energy is from the elements' crystals and molecules, whose runs had their own cutoff and k-meshes, with no correction. The electrons' responses are plain r²SCAN's. The spectrum is of independent electrons on a finer mesh, with the empty bands raised by HSE06's shift. Tauc's line is fitted where α is 30,000 to 200,000 per cm, and no gap is given where it ends well below the cells' lowest transitions. The index is at 633 nm, from ε∞ in a finite field, with that spectrum's dispersion.", "check_against_measurements": {"summary": "Against measurements on dense films and bulk glasses of oxides and oxynitrides, this method's mean error, and its root-mean-square error in a change, were: density 1% low and 5% (45 cases); Young's modulus 18% low and 21% (29 cases); index 1% high and 3% (34 cases); dielectric constant κ 3% low and 37% (76 cases); Tauc gap 13% low and 23% (31 cases, and 1 with no value). Over amorphous materials of all sorts, they were 1% high and 2% for 50 bond lengths, and 1% high and 13% for 53 coordination numbers. No formation energy or thermal conductivity was compared.", "properties": {"density": {"bar": "met", "least_change_taken_as_resolved": "12%"}, "Young's modulus": {"bar": "missed, with an error in a change of 21% (23% among films), against a bar of 11% and 64% for predicting no change", "least_change_taken_as_resolved": "26%"}, "refractive index": {"bar": "missed, with an error in a change of 4.1% among films, against a bar of 3.5% and 19% for predicting no change", "least_change_taken_as_resolved": "7%"}, "dielectric constant κ": {"bar": "missed, with an error in a change of 37% (45% among films), against a bar of 15% and 90% for predicting no change", "least_change_taken_as_resolved": "57%"}, "Tauc gap": {"bar": "missed, with an error in a change of 23%, against a bar of 9% and 39% for predicting no change", "least_change_taken_as_resolved": "26%"}, "mean bond length": {"bar": "missed, with an error in a change of 2.7% among films, against a bar of 2% and 22% for predicting no change", "least_change_taken_as_resolved": "4%"}, "mean coordination number": {"bar": "missed, with an error in a change of 13% (15% among films), against a bar of 10% and 69% for predicting no change", "least_change_taken_as_resolved": "17%"}}}, "density_g_per_cm3": {"mean": 5.573, "standard_error": 0.061, "cells": 6}, "youngs_modulus_gpa": {"mean": 55.723, "standard_error": 2.094, "cells": 6}, "refractive_index": {"mean": 2.213, "standard_error": 0.009, "cells": 4}, "static_dielectric_constant": {"mean": 22.619, "standard_error": 0.594, "cells": 4}, "tauc_gap_ev": {"mean": 3.627, "standard_error": 0.008, "cells": 4}, "mean_coordination": {"mean": 4.45, "standard_error": 0.02, "cells": 6}, "mean_bond_length_angstrom": {"mean": 1.997, "standard_error": 0.007, "cells": 6}, "formation_energy_ev_per_atom": {"mean": -1.546, "standard_error": 0.01, "cells": 6}, "reuss_lower_bound_on_youngs_modulus_gpa": 49.12, "neighbours": {"Bi": {"O": {"number": 6.778, "median_distance_angstrom": 2.411}}, "O": {"Bi": {"number": 0.309, "median_distance_angstrom": 2.411}, "Si": {"number": 0.104, "median_distance_angstrom": 1.638}, "Te": {"number": 1.441, "median_distance_angstrom": 1.953}, "Ti": {"number": 0.423, "median_distance_angstrom": 1.935}}, "Si": {"O": {"number": 4.1, "median_distance_angstrom": 1.638}}, "Te": {"O": {"number": 3.951, "median_distance_angstrom": 1.953}}, "Ti": {"O": {"number": 5.567, "median_distance_angstrom": 1.935}}}, "spectrum": {"note": "Near and below the gap it includes the defect states that so fast a quench leaves.", "photon_energy_ev": [2.6, 3.1, 3.6, 4.1, 4.6, 5.1, 5.6, 6.1, 6.6], "epsilon_2": [0.0, 0.0, 0.015, 0.64, 2.202, 3.439, 4.641, 5.652, 6.002]}, "notes_on_the_results": {"remarks": ["HSE06's highest filled and lowest empty levels at Γ, which may be a defect's, lie 3.77, 3.75, 3.55, 3.71 eV apart in the cells. It puts the six levels on each side of the gap 0.96 eV further apart, on average, than r²SCAN does.", "Tauc's line is fitted to the cells' mean r²SCAN spectrum of independent electrons, raised by that much, where α is 30,000 to 200,000 cm⁻¹. α first reaches 10,000 cm⁻¹ at 3.85 eV and 100,000 cm⁻¹ at 4.35 eV.", "The cells' own indices are 2.220, 2.202, 2.235, 2.195, and those cells' mean density is 5.572 g/cm³."]}, "run_times": ["melt and quench on the learned potential PET-MAD-S 1.6 (with VASP's single points, to correct its pressure), 6 runs (98 to 103 atoms): 5,442 to 6,014 s each on 4 vCPUs (AMD EPYC).", "r²SCAN+rVV10 relaxation in VASP, 6 runs (98 to 103 atoms): 427 to 1,624 s each on 16 vCPUs (AMD EPYC, Intel Xeon).", "r²SCAN response to a field in VASP, 4 runs (98 to 103 atoms): 845 to 1,872 s each on 16 vCPUs (AMD EPYC, Intel Xeon).", "r²SCAN response to a field in VASP (again, by damped steps, as the Born charges had missed their sum rule) (100 atoms): 2,418 s on 16 vCPUs (AMD EPYC).", "r²SCAN+rVV10 force constants in VASP, 4 runs (98 to 103 atoms): 550 to 703 s each on 16 vCPUs (AMD EPYC, Intel Xeon).", "r²SCAN+rVV10 elastic constants in VASP, 6 runs (98 to 103 atoms): 772 to 1,563 s each on 16 vCPUs (AMD EPYC, Intel Xeon).", "HSE06 levels in VASP, 4 runs (98 to 103 atoms): 183 to 309 s each on 16 vCPUs (AMD EPYC, Intel Xeon).", "r²SCAN optical spectrum in VASP, 4 runs (98 to 103 atoms): 593 to 729 s each on 16 vCPUs (AMD EPYC, Intel Xeon)."]}